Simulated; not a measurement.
{"material": "BeCu on GaAs(110)", "family": "metallic compounds on III–V and II–VI semiconductors", "design": {"semiconductor": "GaAs", "face": "(110)", "contact": "BeCu"}, "name": "BeCu on GaAs(110)", "semiconductor": "GaAs", "semiconductor_face": "(110)", "contact": "BeCu", "contact_structure": "relaxed from COD 9008807", "contact_space_group": "Pm-3m", "spin": "none, so any magnetic order is left out", "terminating_element": null, "segregated_element": null, "method": "Periodic cells of alternating semiconductor and contact, each with two interfaces and its own orientation of the contact, which takes the strain. The learned potential PET-MAD chose each cell's endings and arrangement. Our DFT code then relaxed all but the semiconductor's middle in r²SCAN (PAW, 480 eV). A barrier joins r²SCAN's Fermi level to the bulk's HSE06 band edges through the electrostatic potential in that middle, with spin–orbit coupling in the valence edge. It and the interface energy are means of the cell's two interfaces. The interface energy is against the bulk semiconductor and the strained contact, whose strain energy is the learned potential's, at the chemical potentials given, which are in the middle of any range that is left free, and against the pure element for any added atoms. That with no reservoir has each cell at the potentials that favour it least, of those that the two crystals allow. A relaxation has settled once its forces are under 0.12 eV/Å and the next step promises under 0.03 eV, or once they are under 0.35 eV/Å and two steps have gained under 0.03 eV.", "check_against_measurements": {"summary": "This method failed its comparison with measurements on such contacts. Against 47 published barriers of cleanly laid contacts on III–V crystals, nearly all pure metals and two on an antimony-covered face, it was 0.30 eV off (root mean square), and 0.19 eV too low on average. The difference between two contacts on one crystal was 0.22 eV off, which is worse than the 0.17 eV of predicting none, though the difference between two semiconductors under one metal did beat that. These compounds, the ordered alloys and interface energies are unchecked. So these values are this method's, and aren't known to be a real contact's.", "properties": {}}, "notes": ["arsenic's chemical potential is against its layers as r²SCAN relaxed them, which lie much further apart than in grey arsenic", "every interface is clean and at 0 K; the search lets the outer 3 to 4 Å of each crystal mix, which for a reactive metal can take up most or all of the contact, as that may be only 11 Å thick", "the search is short and can miss the lowest arrangement, and the barriers have no image lowering or band bending", "the k-mesh is shifted to leave out the zone's centre, so states at a band's very edge aren't sampled; a negative barrier means that the Fermi level lies in the band, and its size is rough", "VASP supplied the band edges' small steps from the k-mesh to the true extrema, and the spin–orbit shift"], "caution": "Some of these results are doubtful; see the notes after them.", "electron_barrier_eV": 0.59, "hole_barrier_eV": 0.63, "hse06_band_gap_eV": 1.23, "interface_energy_J_per_m2": 1.37, "interface_energy_with_no_reservoir_J_per_m2": 1.48, "values_are": "means over the cells", "cells_without_a_result": 0, "barrier_standard_error_eV": 0.07, "barrier_standard_error_is": "from the 0.14 eV by which such a contact's cells usually scatter", "chemical_potentials_against_the_elements_eV": {"Ga": -0.45, "As": -0.45, "Be": -0.11, "Cu": -0.11}, "cells": [{"contact_face": "(110)", "contact_strains_percent": [-0.0, -0.0], "area_angstrom2": 90.9, "formula": "As52Be63Cu63Ga52", "electron_barrier_eV": 0.52, "hole_barrier_eV": 0.71, "interface_energy_J_per_m2": 1.38, "k_mesh": [4, 2, 1], "largest_force_eV_per_angstrom": 0.03, "relaxation_settled": true, "thickest_mixed_layer_angstrom": 0.0, "contact_atoms": 126, "contact_atoms_over_3.6_angstrom_from_the_semiconductors": 90, "structure_from_the_learned_potential": {"lattice_angstrom": [[8.019, 0.0, 0.0], [0.0, 11.341, 0.0], [3.547, -4.404, 39.561]], "species": ["Cu", "Be", "Cu", "Cu", "Be", "Be", "Be", "Be", "Cu", "Be", "Cu", "Cu", "Cu", "Cu", "Be", "Be", "Cu", "Be", "Cu", "Be", "Be", "Cu", "Be", "Cu", "Be", "Cu", "Cu", "Be", "Be", "Be", "Cu", "Cu", "Cu", "Be", "Cu", "Be", "Ga", "Ga", "As", "As", "Ga", "Ga", "As", "As", "As", "As", "As", "As", "Ga", "Ga", "Ga", "Ga", "Ga", "Ga", "Ga", "Ga", "As", "As", "As", "As", "Ga", "As", "Ga", "As", "Ga", "As", "Ga", "As", "Ga", "As", "Ga", "As", "Ga", "As", "Ga", "As", "Ga", "As", "Ga", "As", "Ga", "As", "Ga", "As", "Ga", "As", "Ga", "As", "Ga", "As", "Ga", "As", "Ga", "As", "Ga", "As", "Ga", "As", "Ga", "As", "Ga", "As", "Ga", "As", "Ga", "As", "Ga", "As", "Ga", "As", "Ga", "As", "Ga", "As", "Ga", "As", "As", "As", "As", "As", "Ga", "Ga", "Ga", "Ga", "Ga", "Ga", "Ga", "Ga", "As", "As", "As", "As", "As", "As", "Ga", "Ga", "As", "As", "Ga", "Ga", "Be", "Cu", "Be", "Cu", "Cu", "Cu", "Be", "Be", "Be", "Cu", "Cu", "Be", "Cu", "Be", "Be", "Cu", "Cu", "Be", "Be", "Cu", "Be", "Be", "Cu", "Cu", "Cu", "Cu", "Be", "Be", "Cu", "Be", "Be", "Cu", "Be", "Cu", "Be", "Cu", "Cu", "Be", "Cu", "Be", "Cu", "Be", "Cu", "Be", "Cu", "Be", "Cu", "Be", "Cu", "Be", "Cu", "Be", "Cu", "Be", "Cu", "Be", "Cu", "Be", "Cu", "Be", "Cu", "Be", "Cu", "Be", "Cu", "Be", "Cu", "Be", "Cu", "Be", "Cu", "Be", "Cu", "Be", "Cu", "Be", "Cu", "Be", "Cu", "Be", "Cu", "Be", "Cu", "Be", "Cu", "Be", "Cu", "Be", "Cu", "Be"], "cartesian_positions_angstrom": [[5.718, 1.87, -16.147], [1.725, 7.526, -16.08], [7.503, 8.181, -16.047], [0.393, 5.65, -16.045], [0.78, 10.076, -16.029], [4.376, 11.343, -16.028], [6.195, 6.219, -16.011], [5.258, 8.832, -16.012], [2.154, 0.56, -15.996], [3.486, 2.471, -16.0], [1.252, 3.16, -15.988], [4.824, 4.38, -15.999], [3.97, 6.895, -15.987], [3.027, 9.439, -15.973], [7.052, 3.756, -15.956], [2.597, 5.059, -15.938], [6.586, 10.721, -15.958], [7.965, 1.246, -15.905], [1.242, 8.771, -14.251], [1.71, 1.799, -14.235], [5.288, 3.04, -14.274], [5.721, 7.476, -14.231], [7.907, 6.913, -14.239], [3.032, 3.732, -14.17], [6.152, 0.761, -14.186], [4.854, 10.132, -14.167], [3.911, 1.229, -14.139], [3.531, 8.17, -14.145], [7.038, 9.376, -14.142], [0.832, 4.493, -14.141], [2.149, 6.408, -14.095], [6.647, 5.048, -14.084], [7.534, 2.492, -14.051], [2.645, 10.668, -14.044], [0.34, 11.3, -14.039], [4.361, 5.622, -14.024], [2.004, 2.778, -12.126], [5.927, 8.486, -12.099], [0.103, 9.845, -12.091], [4.154, 4.302, -12.08], [2.07, 8.195, -12.045], [6.046, 2.613, -12.044], [7.976, 4.272, -12.022], [3.858, 9.969, -11.978], [2.004, 1.47, -10.048], [5.997, 7.142, -10.044], [6.035, 1.344, -10.005], [2.014, 7.004, -9.971], [0.052, 11.327, -10.059], [7.976, 5.698, -10.007], [4.05, 5.664, -10.002], [3.974, 11.38, -9.98], [6.026, 2.82, -8.014], [2.011, 8.507, -8.005], [1.992, 2.852, -8.013], [6.019, 8.523, -8.009], [0.017, 9.922, -8.043], [4.025, 4.23, -8.025], [8.002, 4.256, -8.026], [4.004, 9.923, -8.017], [0.0, 0.0, -6.015], [6.015, 7.088, -6.015], [0.0, 5.671, -6.015], [6.015, 1.418, -6.015], [4.01, 0.0, -6.015], [2.005, 7.088, -6.015], [4.01, 5.671, -6.015], [2.005, 1.418, -6.015], [2.005, 2.835, -4.01], [0.0, 9.924, -4.01], [2.005, 8.506, -4.01], [0.0, 4.253, -4.01], [6.015, 2.835, -4.01], [4.01, 9.924, -4.01], [6.015, 8.506, -4.01], [4.01, 4.253, -4.01], [4.01, 5.671, -2.005], [2.005, 1.418, -2.005], [4.01, 11.341, -2.005], [2.005, 7.088, -2.005], [8.019, 5.671, -2.005], [6.015, 1.418, -2.005], [8.019, 11.341, -2.005], [6.015, 7.088, -2.005], [6.015, 8.506, 0.0], [4.01, 4.253, 0.0], [6.015, 2.835, 0.0], [4.01, 9.924, 0.0], [2.005, 8.506, 0.0], [0.0, 4.253, 0.0], [2.005, 2.835, 0.0], [0.0, 9.924, 0.0], [0.0, 0.0, 2.005], [6.015, 7.088, 2.005], [0.0, 5.671, 2.005], [6.015, 1.418, 2.005], [4.01, 0.0, 2.005], [2.005, 7.088, 2.005], [4.01, 5.671, 2.005], [2.005, 1.418, 2.005], [2.005, 2.835, 4.01], [0.0, 9.924, 4.01], [2.005, 8.506, 4.01], [0.0, 4.253, 4.01], [6.015, 2.835, 4.01], [4.01, 9.924, 4.01], [6.015, 8.506, 4.01], [4.01, 4.253, 4.01], [4.01, 5.671, 6.015], [2.005, 1.418, 6.015], [4.01, 0.0, 6.015], [2.005, 7.088, 6.015], [0.0, 5.671, 6.015], [6.015, 1.418, 6.015], [0.0, 0.0, 6.015], [6.015, 7.088, 6.015], [3.999, 4.253, 8.018], [7.997, 9.927, 8.025], [4.021, 9.901, 8.025], [0.012, 4.25, 8.04], [6.013, 2.852, 8.009], [1.987, 8.524, 8.012], [2.007, 2.836, 8.006], [6.021, 8.49, 8.014], [3.964, 5.713, 9.979], [7.968, 11.371, 10.005], [4.044, 11.335, 10.004], [0.044, 5.657, 10.054], [2.008, 1.334, 9.974], [6.026, 7.012, 10.004], [5.991, 1.473, 10.046], [1.994, 7.142, 10.048], [3.848, 4.299, 11.977], [7.961, 9.945, 12.018], [6.041, 8.281, 12.043], [2.062, 2.526, 12.046], [4.147, 9.972, 12.084], [0.098, 4.183, 12.093], [5.924, 2.829, 12.094], [1.994, 8.457, 12.12], [4.346, 11.302, 14.03], [0.324, 5.638, 14.043], [2.631, 5.008, 14.045], [6.628, 10.728, 14.074], [7.522, 8.171, 14.053], [2.135, 0.746, 14.093], [0.816, 10.178, 14.137], [7.026, 3.713, 14.142], [3.516, 2.508, 14.141], [3.898, 6.91, 14.14], [4.839, 4.47, 14.166], [6.137, 6.445, 14.184], [3.016, 9.412, 14.166], [7.892, 1.251, 14.235], [5.273, 8.722, 14.267], [5.708, 1.817, 14.229], [1.228, 3.109, 14.248], [1.697, 7.476, 14.232], [7.95, 6.925, 15.909], [6.571, 5.061, 15.957], [2.582, 10.738, 15.935], [7.037, 9.437, 15.951], [3.014, 3.776, 15.975], [3.953, 1.235, 15.988], [4.809, 10.059, 15.998], [1.236, 8.841, 15.982], [3.469, 8.151, 15.996], [5.244, 3.172, 16.009], [2.139, 6.237, 15.994], [4.361, 5.681, 16.028], [6.178, 0.555, 16.004], [0.378, 11.332, 16.043], [0.765, 4.41, 16.027], [7.488, 2.518, 16.046], [1.708, 1.868, 16.077], [5.701, 7.55, 16.144], [1.237, 3.149, 17.913], [3.467, 2.507, 17.874], [5.707, 1.882, 17.872], [7.942, 1.247, 17.908], [2.164, 0.6, 17.891], [4.389, 11.318, 17.894], [0.351, 5.678, 17.873], [2.581, 5.018, 17.889], [4.802, 4.395, 17.901], [7.026, 3.798, 17.898], [7.49, 8.176, 17.878], [1.694, 7.552, 17.854], [3.913, 6.925, 17.91], [6.15, 6.253, 17.932], [6.604, 10.685, 17.887], [0.807, 10.062, 17.904], [3.02, 9.447, 17.876], [5.242, 8.836, 17.932], [7.486, 2.514, 19.789], [1.699, 1.872, 19.782], [3.925, 1.243, 19.766], [6.156, 0.611, 19.762], [0.362, 11.334, 19.772], [2.587, 10.682, 19.785], [6.588, 5.018, 19.8], [0.799, 4.412, 19.781], [3.024, 3.769, 19.779], [5.256, 3.128, 19.779], [5.703, 7.557, 19.792], [7.923, 6.907, 19.772], [2.141, 6.295, 19.755], [4.361, 5.668, 19.789], [4.812, 10.071, 19.797], [7.04, 9.448, 19.777], [1.242, 8.798, 19.769], [3.471, 8.192, 19.781], [5.726, 1.857, 21.662], [7.95, 1.243, 21.665], [2.144, 0.603, 21.668], [4.366, 11.325, 21.655], [6.584, 10.709, 21.681], [0.787, 10.09, 21.626], [4.799, 4.406, 21.654], [7.033, 3.762, 21.695], [1.256, 3.143, 21.681], [3.49, 2.498, 21.646], [3.914, 6.942, 21.688], [6.14, 6.28, 21.668], [0.344, 5.654, 21.664], [2.569, 5.063, 21.658], [3.037, 9.433, 21.684], [5.261, 8.812, 21.698], [7.475, 8.181, 21.649], [1.692, 7.51, 21.63]]}, "structure_relaxed_in_r2scan": {"lattice_angstrom": [[8.019, 0.0, 0.0], [0.0, 11.341, 0.0], [3.596, -4.387, 39.562]], "species": ["Cu", "Be", "Cu", "Cu", "Be", "Be", "Be", "Be", "Cu", "Be", "Cu", "Cu", "Cu", "Cu", "Be", "Be", "Cu", "Be", "Cu", "Be", "Be", "Cu", "Be", "Cu", "Be", "Cu", "Cu", "Be", "Be", "Be", "Cu", "Cu", "Cu", "Be", "Cu", "Be", "Ga", "Ga", "As", "As", "Ga", "Ga", "As", "As", "As", "As", "As", "As", "Ga", "Ga", "Ga", "Ga", "Ga", "Ga", "Ga", "Ga", "As", "As", "As", "As", "Ga", "As", "Ga", "As", "Ga", "As", "Ga", "As", "Ga", "As", "Ga", "As", "Ga", "As", "Ga", "As", "Ga", "As", "Ga", "As", "Ga", "As", "Ga", "As", "Ga", "As", "Ga", "As", "Ga", "As", "Ga", "As", "Ga", "As", "Ga", "As", "Ga", "As", "Ga", "As", "Ga", "As", "Ga", "As", "Ga", "As", "Ga", "As", "Ga", "As", "Ga", "As", "Ga", "As", "Ga", "As", "As", "As", "As", "As", "Ga", "Ga", "Ga", "Ga", "Ga", "Ga", "Ga", "Ga", "As", "As", "As", "As", "As", "As", "Ga", "Ga", "As", "As", "Ga", "Ga", "Be", "Cu", "Be", "Cu", "Cu", "Cu", "Be", "Be", "Be", "Cu", "Cu", "Be", "Cu", "Be", "Be", "Cu", "Cu", "Be", "Be", "Cu", "Be", "Be", "Cu", "Cu", "Cu", "Cu", "Be", "Be", "Cu", "Be", "Be", "Cu", "Be", "Cu", "Be", "Cu", "Cu", "Be", "Cu", "Be", "Cu", "Be", "Cu", "Be", "Cu", "Be", "Cu", "Be", "Cu", "Be", "Cu", "Be", "Cu", "Be", "Cu", "Be", "Cu", "Be", "Cu", "Be", "Cu", "Be", "Cu", "Be", "Cu", "Be", "Cu", "Be", "Cu", "Be", "Cu", "Be", "Cu", "Be", "Cu", "Be", "Cu", "Be", "Cu", "Be", "Cu", "Be", "Cu", "Be", "Cu", "Be", "Cu", "Be", "Cu", "Be"], "cartesian_positions_angstrom": [[5.696, 1.852, -16.157], [1.705, 7.523, -16.104], [7.484, 8.179, -16.052], [0.38, 5.656, -16.061], [0.767, 10.066, -16.054], [4.362, 11.326, -16.041], [6.185, 6.209, -15.974], [5.244, 8.829, -16.009], [2.14, 0.557, -15.988], [3.461, 2.478, -16.009], [1.241, 3.149, -15.98], [4.8, 4.373, -16.012], [3.951, 6.89, -15.972], [3.018, 9.428, -15.973], [7.04, 3.757, -15.944], [2.582, 5.051, -15.924], [6.582, 10.718, -15.955], [7.951, 1.244, -15.9], [1.24, 8.78, -14.272], [1.716, 1.78, -14.219], [5.302, 3.026, -14.31], [5.718, 7.495, -14.217], [7.89, 6.911, -14.255], [3.025, 3.726, -14.168], [6.165, 0.775, -14.194], [4.86, 10.124, -14.172], [3.92, 1.221, -14.178], [3.525, 8.178, -14.144], [7.036, 9.354, -14.166], [0.812, 4.529, -14.187], [2.134, 6.421, -14.111], [6.612, 5.037, -14.06], [7.558, 2.508, -14.047], [2.647, 10.679, -14.074], [0.341, 11.278, -14.05], [4.351, 5.641, -14.046], [2.03, 2.747, -12.121], [5.936, 8.534, -12.084], [0.114, 9.867, -12.066], [4.187, 4.335, -12.09], [2.072, 8.202, -12.06], [6.061, 2.646, -12.07], [8.032, 4.271, -12.014], [3.862, 9.98, -11.965], [2.014, 1.478, -10.021], [6.008, 7.145, -10.047], [6.034, 1.363, -10.016], [2.017, 7.015, -9.967], [0.055, 11.344, -10.053], [7.984, 5.7, -10.013], [4.05, 5.67, -10.008], [3.98, 11.386, -9.972], [6.027, 2.817, -8.025], [2.011, 8.508, -8.012], [1.997, 2.864, -8.01], [6.027, 8.521, -8.019], [0.018, 9.93, -8.033], [4.03, 4.239, -8.018], [8.001, 4.262, -8.021], [4.01, 9.923, -8.01], [0.0, 0.0, -6.015], [6.015, 7.088, -6.015], [0.0, 5.671, -6.015], [6.015, 1.418, -6.015], [4.01, 0.0, -6.015], [2.005, 7.088, -6.015], [4.01, 5.671, -6.015], [2.005, 1.418, -6.015], [2.005, 2.835, -4.01], [0.0, 9.924, -4.01], [2.005, 8.506, -4.01], [0.0, 4.253, -4.01], [6.015, 2.835, -4.01], [4.01, 9.924, -4.01], [6.015, 8.506, -4.01], [4.01, 4.253, -4.01], [4.01, 5.671, -2.005], [2.005, 1.418, -2.005], [4.01, 11.341, -2.005], [2.005, 7.088, -2.005], [8.019, 5.671, -2.005], [6.015, 1.418, -2.005], [8.019, 11.341, -2.005], [6.015, 7.088, -2.005], [6.015, 8.506, 0.0], [4.01, 4.253, 0.0], [6.015, 2.835, 0.0], [4.01, 9.924, 0.0], [2.005, 8.506, 0.0], [0.0, 4.253, 0.0], [2.005, 2.835, 0.0], [0.0, 9.924, 0.0], [0.0, 0.0, 2.005], [6.015, 7.088, 2.005], [0.0, 5.671, 2.005], [6.015, 1.418, 2.005], [4.01, 0.0, 2.005], [2.005, 7.088, 2.005], [4.01, 5.671, 2.005], [2.005, 1.418, 2.005], [2.005, 2.835, 4.01], [0.0, 9.924, 4.01], [2.005, 8.506, 4.01], [0.0, 4.253, 4.01], [6.015, 2.835, 4.01], [4.01, 9.924, 4.01], [6.015, 8.506, 4.01], [4.01, 4.253, 4.01], [4.01, 5.671, 6.015], [2.005, 1.418, 6.015], [4.01, 0.0, 6.015], [2.005, 7.088, 6.015], [0.0, 5.671, 6.015], [6.015, 1.418, 6.015], [0.0, 0.0, 6.015], [6.015, 7.088, 6.015], [3.999, 4.249, 8.008], [7.991, 9.927, 8.018], [4.018, 9.906, 8.014], [0.007, 4.258, 8.031], [6.015, 2.849, 8.018], [1.986, 8.53, 8.013], [1.999, 2.836, 8.013], [6.015, 8.485, 8.027], [3.959, 5.704, 9.976], [7.959, 11.365, 10.007], [4.027, 11.335, 10.004], [0.034, 5.668, 10.054], [1.993, 1.337, 9.961], [6.012, 7.024, 10.015], [5.983, 1.469, 10.039], [1.994, 7.141, 10.023], [3.822, 4.295, 11.972], [7.988, 9.935, 12.009], [6.024, 8.303, 12.071], [2.034, 2.517, 12.056], [4.149, 10.0, 12.08], [0.081, 4.186, 12.061], [5.906, 2.85, 12.083], [1.991, 8.424, 12.118], [4.331, 11.319, 14.024], [0.323, 5.613, 14.037], [2.64, 5.017, 14.075], [6.599, 10.709, 14.08], [7.546, 8.177, 14.048], [2.111, 0.759, 14.119], [0.795, 10.196, 14.171], [7.018, 3.691, 14.161], [3.513, 2.51, 14.137], [3.906, 6.903, 14.161], [4.844, 4.456, 14.171], [6.139, 6.451, 14.196], [3.007, 9.404, 14.166], [7.872, 1.252, 14.244], [5.287, 8.696, 14.312], [5.698, 1.822, 14.214], [1.223, 3.12, 14.271], [1.699, 7.454, 14.218], [7.944, 6.912, 15.892], [6.577, 5.054, 15.96], [2.577, 10.723, 15.934], [7.037, 9.433, 15.946], [3.017, 3.767, 15.976], [3.937, 1.224, 15.963], [4.802, 10.062, 15.992], [1.237, 8.828, 15.978], [3.461, 8.155, 16.005], [5.238, 3.166, 16.001], [2.135, 6.238, 15.989], [4.359, 5.673, 16.027], [6.178, 0.56, 15.991], [0.378, 11.34, 16.041], [0.764, 4.408, 16.046], [7.478, 2.518, 16.047], [1.695, 1.876, 16.108], [5.697, 7.536, 16.165], [1.24, 3.152, 17.922], [3.462, 2.497, 17.876], [5.702, 1.883, 17.868], [7.942, 1.244, 17.915], [2.159, 0.586, 17.886], [4.389, 11.319, 17.895], [0.361, 5.683, 17.876], [2.586, 5.018, 17.886], [4.81, 4.385, 17.886], [7.034, 3.803, 17.909], [7.484, 8.164, 17.884], [1.698, 7.557, 17.855], [3.919, 6.925, 17.912], [6.15, 6.23, 17.935], [6.602, 10.683, 17.876], [0.802, 10.057, 17.894], [3.015, 9.45, 17.88], [5.239, 8.852, 17.936], [7.489, 2.509, 19.798], [1.702, 1.869, 19.78], [3.925, 1.241, 19.766], [6.158, 0.608, 19.746], [0.358, 11.332, 19.778], [2.588, 10.694, 19.79], [6.599, 5.02, 19.801], [0.807, 4.414, 19.793], [3.03, 3.767, 19.77], [5.263, 3.133, 19.784], [5.717, 7.561, 19.787], [7.934, 6.902, 19.781], [2.157, 6.297, 19.74], [4.371, 5.662, 19.785], [4.812, 10.069, 19.804], [7.043, 9.456, 19.77], [1.248, 8.801, 19.774], [3.478, 8.187, 19.785], [5.74, 1.849, 21.661], [7.964, 1.243, 21.666], [2.158, 0.613, 21.679], [4.375, 11.32, 21.659], [6.598, 10.716, 21.681], [0.801, 10.106, 21.626], [4.807, 4.412, 21.651], [7.043, 3.772, 21.682], [1.264, 3.137, 21.696], [3.503, 2.515, 21.635], [3.941, 6.948, 21.681], [6.159, 6.287, 21.676], [0.363, 5.65, 21.673], [2.586, 5.073, 21.653], [3.048, 9.434, 21.676], [5.275, 8.813, 21.706], [7.5, 8.195, 21.642], [1.711, 7.495, 21.625]]}}, {"contact_face": "(110)", "contact_strains_percent": [-0.0, -0.0], "area_angstrom2": 90.9, "formula": "As52Be63Cu63Ga52", "electron_barrier_eV": 0.47, "hole_barrier_eV": 0.75, "interface_energy_J_per_m2": 1.39, "k_mesh": [4, 2, 1], "largest_force_eV_per_angstrom": 0.047, "relaxation_settled": true, "thickest_mixed_layer_angstrom": 0.0, "contact_atoms": 126, "contact_atoms_over_3.6_angstrom_from_the_semiconductors": 90, "structure_from_the_learned_potential": {"lattice_angstrom": [[8.019, 0.0, 0.0], [0.0, 11.341, 0.0], [-4.008, -1.914, 39.547]], "species": ["Be", "Cu", "Cu", "Cu", "Be", "Be", "Be", "Cu", "Cu", "Cu", "Be", "Be", "Cu", "Be", "Cu", "Be", "Cu", "Be", "Cu", "Cu", "Be", "Be", "Be", "Cu", "Be", "Be", "Cu", "Cu", "Cu", "Cu", "Cu", "Be", "Cu", "Be", "Be", "Be", "Ga", "Ga", "Ga", "As", "Ga", "As", "As", "As", "As", "As", "As", "As", "Ga", "Ga", "Ga", "Ga", "Ga", "Ga", "Ga", "Ga", "As", "As", "As", "As", "Ga", "As", "Ga", "As", "Ga", "As", "Ga", "As", "Ga", "As", "Ga", "As", "Ga", "As", "Ga", "As", "Ga", "As", "Ga", "As", "Ga", "As", "Ga", "As", "Ga", "As", "Ga", "As", "Ga", "As", "Ga", "As", "Ga", "As", "Ga", "As", "Ga", "As", "Ga", "As", "Ga", "As", "Ga", "As", "Ga", "As", "Ga", "As", "Ga", "As", "Ga", "As", "Ga", "As", "Ga", "As", "As", "As", "As", "As", "Ga", "Ga", "Ga", "Ga", "Ga", "Ga", "Ga", "Ga", "As", "As", "As", "As", "As", "As", "As", "Ga", "Ga", "As", "Ga", "Ga", "Cu", "Be", "Be", "Be", "Be", "Cu", "Cu", "Cu", "Cu", "Cu", "Cu", "Be", "Be", "Be", "Be", "Be", "Cu", "Cu", "Be", "Be", "Cu", "Cu", "Be", "Cu", "Be", "Be", "Cu", "Cu", "Cu", "Be", "Be", "Be", "Cu", "Cu", "Cu", "Be", "Be", "Be", "Be", "Be", "Be", "Be", "Be", "Be", "Be", "Cu", "Cu", "Cu", "Cu", "Cu", "Cu", "Cu", "Cu", "Cu", "Be", "Be", "Be", "Be", "Be", "Be", "Be", "Be", "Be", "Cu", "Cu", "Cu", "Cu", "Cu", "Cu", "Cu", "Cu", "Cu", "Be", "Be", "Be", "Be", "Be", "Be", "Be", "Be", "Be", "Cu", "Cu", "Cu", "Cu", "Cu", "Cu", "Cu", "Cu", "Cu"], "cartesian_positions_angstrom": [[4.012, 8.966, -16.102], [2.696, 7.043, -16.105], [5.328, 7.043, -16.104], [8.022, 3.271, -16.051], [6.712, 1.376, -16.026], [1.312, 1.375, -16.024], [4.012, 5.152, -16.041], [8.021, 10.807, -15.997], [2.688, 3.271, -15.992], [5.337, 3.271, -15.991], [6.706, 8.918, -16.005], [1.318, 8.92, -16.003], [8.022, 7.013, -15.975], [4.013, 1.352, -15.907], [5.386, 10.84, -15.901], [1.372, 5.156, -15.925], [2.64, 10.84, -15.902], [6.653, 5.156, -15.922], [5.29, 8.928, -14.24], [2.736, 8.929, -14.238], [4.01, 7.007, -14.262], [6.784, 3.31, -14.192], [1.241, 3.305, -14.194], [8.02, 1.355, -14.163], [1.511, 7.04, -14.19], [6.513, 7.037, -14.192], [5.454, 1.388, -14.12], [2.571, 1.386, -14.119], [5.295, 5.123, -14.108], [2.727, 5.122, -14.108], [8.024, 5.282, -14.085], [4.01, 3.124, -14.093], [8.02, 8.718, -14.077], [4.012, 10.918, -14.049], [1.235, 10.761, -14.05], [6.786, 10.761, -14.047], [2.124, 2.616, -12.067], [5.902, 2.614, -12.066], [6.186, 8.391, -12.085], [4.015, 9.796, -12.091], [1.841, 8.385, -12.085], [8.023, 4.052, -12.069], [4.015, 4.39, -12.05], [8.026, 10.225, -12.038], [6.091, 7.08, -10.047], [1.94, 7.077, -10.047], [5.948, 1.397, -9.978], [2.08, 1.4, -9.979], [0.004, 5.577, -10.07], [4.017, 5.774, -10.033], [4.013, 11.245, -10.035], [8.024, 11.469, -9.928], [1.987, 8.497, -8.016], [6.037, 8.499, -8.015], [5.989, 2.855, -7.996], [2.036, 2.856, -7.996], [4.013, 4.303, -8.048], [8.021, 4.224, -8.031], [4.012, 9.874, -8.023], [0.003, 9.932, -8.025], [0.0, 0.0, -6.015], [6.015, 7.088, -6.015], [0.0, 5.671, -6.015], [6.015, 1.418, -6.015], [4.01, 0.0, -6.015], [2.005, 7.088, -6.015], [4.01, 5.671, -6.015], [2.005, 1.418, -6.015], [2.005, 2.835, -4.01], [0.0, 9.924, -4.01], [2.005, 8.506, -4.01], [0.0, 4.253, -4.01], [6.015, 2.835, -4.01], [4.01, 9.924, -4.01], [6.015, 8.506, -4.01], [4.01, 4.253, -4.01], [4.01, 5.671, -2.005], [2.005, 1.418, -2.005], [4.01, 11.341, -2.005], [2.005, 7.088, -2.005], [8.019, 5.671, -2.005], [6.015, 1.418, -2.005], [8.019, 11.341, -2.005], [6.015, 7.088, -2.005], [6.015, 8.506, 0.0], [4.01, 4.253, 0.0], [6.015, 2.835, 0.0], [4.01, 9.924, 0.0], [2.005, 8.506, 0.0], [0.0, 4.253, 0.0], [2.005, 2.835, 0.0], [0.0, 9.924, 0.0], [0.0, 0.0, 2.005], [6.015, 7.088, 2.005], [0.0, 5.671, 2.005], [6.015, 1.418, 2.005], [4.01, 0.0, 2.005], [2.005, 7.088, 2.005], [4.01, 5.671, 2.005], [2.005, 1.418, 2.005], [2.005, 2.835, 4.01], [0.0, 9.924, 4.01], [2.005, 8.506, 4.01], [0.0, 4.253, 4.01], [6.015, 2.835, 4.01], [4.01, 9.924, 4.01], [6.015, 8.506, 4.01], [4.01, 4.253, 4.01], [4.01, 5.671, 6.015], [2.005, 1.418, 6.015], [4.01, 0.0, 6.015], [2.005, 7.088, 6.015], [0.0, 5.671, 6.015], [6.015, 1.418, 6.015], [0.0, 0.0, 6.015], [6.015, 7.088, 6.015], [4.007, 4.264, 8.027], [-0.003, 4.203, 8.023], [4.007, 9.891, 8.029], [8.017, 9.972, 8.049], [6.041, 8.524, 7.997], [1.973, 8.524, 7.998], [2.023, 2.829, 8.013], [5.991, 2.828, 8.015], [4.006, 5.808, 9.927], [-0.002, 5.572, 10.037], [-0.004, 11.445, 10.034], [4.008, 11.24, 10.069], [6.087, 7.07, 9.984], [1.927, 7.071, 9.986], [2.076, 1.402, 10.04], [5.938, 1.404, 10.044], [4.002, 4.566, 12.04], [8.013, 10.068, 12.061], [4.004, 9.72, 12.073], [2.176, 2.715, 12.07], [5.837, 2.723, 12.071], [-0.001, 4.115, 12.087], [6.125, 8.291, 12.07], [1.882, 8.297, 12.07], [4.018, 3.014, 14.05], [5.255, 5.055, 14.054], [0.001, 5.215, 14.052], [2.771, 5.053, 14.055], [0.006, 8.765, 14.101], [4.012, 10.912, 14.105], [1.296, 10.756, 14.124], [6.733, 10.754, 14.125], [1.441, 7.029, 14.109], [6.587, 7.031, 14.111], [4.014, 6.982, 14.143], [2.511, 1.334, 14.176], [5.514, 1.331, 14.174], [2.776, 8.933, 14.212], [5.248, 8.933, 14.215], [0.003, 1.294, 14.242], [6.746, 3.218, 14.224], [1.278, 3.217, 14.225], [5.378, 10.793, 15.943], [2.648, 10.794, 15.944], [1.374, 5.136, 15.898], [6.653, 5.136, 15.9], [0.004, 6.992, 15.902], [4.013, 1.312, 15.966], [2.702, 3.22, 15.976], [5.327, 3.219, 15.98], [6.7, 8.91, 16.009], [1.33, 8.91, 16.01], [4.015, 5.107, 15.991], [0.005, 10.789, 16.047], [2.706, 7.013, 16.01], [5.322, 7.014, 16.01], [4.012, 8.912, 16.078], [6.708, 1.338, 16.086], [1.321, 1.34, 16.088], [0.003, 3.263, 16.088], [2.671, 5.13, 17.845], [2.703, 1.341, 17.9], [2.654, 8.892, 17.926], [0.004, 5.107, 17.81], [0.004, 1.35, 17.941], [0.004, 8.91, 17.908], [5.357, 5.13, 17.847], [5.325, 1.342, 17.899], [5.374, 8.892, 17.924], [1.363, 3.243, 17.901], [1.355, 10.791, 17.906], [1.321, 7.005, 17.839], [6.666, 3.243, 17.903], [6.673, 10.791, 17.906], [6.708, 7.004, 17.84], [4.014, 3.235, 17.876], [4.015, 10.784, 17.878], [4.014, 7.022, 17.889], [2.702, 3.234, 19.78], [2.671, 10.79, 19.791], [2.667, 7.021, 19.744], [0.006, 3.23, 19.773], [0.004, 10.807, 19.787], [0.004, 7.006, 19.748], [5.326, 3.234, 19.78], [5.359, 10.79, 19.791], [5.362, 7.02, 19.744], [1.351, 1.347, 19.786], [1.326, 8.91, 19.802], [1.345, 5.119, 19.732], [6.679, 1.348, 19.786], [6.702, 8.91, 19.802], [6.684, 5.119, 19.732], [4.015, 1.335, 19.784], [4.015, 8.908, 19.795], [4.014, 5.136, 19.738], [2.664, 1.335, 21.653], [2.666, 8.912, 21.687], [2.702, 5.129, 21.623], [0.005, 1.356, 21.658], [0.005, 8.893, 21.736], [0.005, 5.131, 21.584], [5.364, 1.335, 21.653], [5.363, 8.912, 21.687], [5.326, 5.128, 21.622], [1.319, 10.79, 21.703], [1.357, 7.025, 21.624], [1.358, 3.235, 21.654], [6.71, 10.79, 21.704], [6.672, 7.025, 21.624], [6.671, 3.235, 21.653], [4.015, 10.796, 21.654], [4.015, 7.021, 21.647], [4.014, 3.236, 21.696]]}, "structure_relaxed_in_r2scan": {"lattice_angstrom": [[8.019, 0.0, 0.0], [0.0, 11.341, 0.0], [-4.009, -1.873, 39.544]], "species": ["Be", "Cu", "Cu", "Cu", "Be", "Be", "Be", "Cu", "Cu", "Cu", "Be", "Be", "Cu", "Be", "Cu", "Be", "Cu", "Be", "Cu", "Cu", "Be", "Be", "Be", "Cu", "Be", "Be", "Cu", "Cu", "Cu", "Cu", "Cu", "Be", "Cu", "Be", "Be", "Be", "Ga", "Ga", "Ga", "As", "Ga", "As", "As", "As", "As", "As", "As", "As", "Ga", "Ga", "Ga", "Ga", "Ga", "Ga", "Ga", "Ga", "As", "As", "As", "As", "Ga", "As", "Ga", "As", "Ga", "As", "Ga", "As", "Ga", "As", "Ga", "As", "Ga", "As", "Ga", "As", "Ga", "As", "Ga", "As", "Ga", "As", "Ga", "As", "Ga", "As", "Ga", "As", "Ga", "As", "Ga", "As", "Ga", "As", "Ga", "As", "Ga", "As", "Ga", "As", "Ga", "As", "Ga", "As", "Ga", "As", "Ga", "As", "Ga", "As", "Ga", "As", "Ga", "As", "Ga", "As", "As", "As", "As", "As", "Ga", "Ga", "Ga", "Ga", "Ga", "Ga", "Ga", "Ga", "As", "As", "As", "As", "As", "As", "As", "Ga", "Ga", "As", "Ga", "Ga", "Cu", "Be", "Be", "Be", "Be", "Cu", "Cu", "Cu", "Cu", "Cu", "Cu", "Be", "Be", "Be", "Be", "Be", "Cu", "Cu", "Be", "Be", "Cu", "Cu", "Be", "Cu", "Be", "Be", "Cu", "Cu", "Cu", "Be", "Be", "Be", "Cu", "Cu", "Cu", "Be", "Be", "Be", "Be", "Be", "Be", "Be", "Be", "Be", "Be", "Cu", "Cu", "Cu", "Cu", "Cu", "Cu", "Cu", "Cu", "Cu", "Be", "Be", "Be", "Be", "Be", "Be", "Be", "Be", "Be", "Cu", "Cu", "Cu", "Cu", "Cu", "Cu", "Cu", "Cu", "Cu", "Be", "Be", "Be", "Be", "Be", "Be", "Be", "Be", "Be", "Cu", "Cu", "Cu", "Cu", "Cu", "Cu", "Cu", "Cu", "Cu"], "cartesian_positions_angstrom": [[4.01, 8.929, -16.094], [2.672, 7.011, -16.093], [5.348, 7.011, -16.093], [8.02, 3.243, -16.068], [6.7, 1.344, -16.016], [1.32, 1.344, -16.016], [4.011, 5.144, -16.069], [8.02, 10.798, -16.048], [2.686, 3.252, -16.02], [5.335, 3.252, -16.02], [6.706, 8.909, -16.02], [1.314, 8.909, -16.02], [8.02, 6.987, -15.965], [4.011, 1.337, -15.89], [5.363, 10.818, -15.918], [1.352, 5.134, -15.92], [2.658, 10.818, -15.919], [6.668, 5.134, -15.92], [5.3, 8.91, -14.246], [2.72, 8.91, -14.246], [4.01, 7.003, -14.285], [6.757, 3.276, -14.243], [1.263, 3.276, -14.243], [8.02, 1.352, -14.177], [1.501, 7.014, -14.17], [6.52, 7.014, -14.17], [5.445, 1.38, -14.097], [2.576, 1.38, -14.098], [5.283, 5.098, -14.133], [2.738, 5.097, -14.134], [8.02, 5.239, -14.069], [4.01, 3.111, -14.14], [8.02, 8.725, -14.086], [4.01, 10.897, -14.061], [1.226, 10.769, -14.139], [6.795, 10.769, -14.139], [2.126, 2.682, -12.064], [5.896, 2.682, -12.064], [6.198, 8.416, -12.077], [4.01, 9.804, -12.076], [1.822, 8.416, -12.078], [8.02, 4.078, -12.006], [4.011, 4.426, -12.03], [8.019, 10.232, -12.042], [6.086, 7.102, -10.026], [1.934, 7.103, -10.026], [5.944, 1.415, -9.984], [2.078, 1.415, -9.984], [0.001, 5.598, -10.043], [4.011, 5.811, -10.02], [4.011, 11.254, -10.038], [8.021, 11.487, -9.945], [1.985, 8.51, -8.018], [6.037, 8.51, -8.018], [5.987, 2.858, -8.008], [2.034, 2.858, -8.008], [4.011, 4.312, -8.044], [8.02, 4.23, -8.008], [4.011, 9.888, -8.009], [0.001, 9.951, -8.024], [0.0, 0.0, -6.015], [6.015, 7.088, -6.015], [0.0, 5.671, -6.015], [6.015, 1.418, -6.015], [4.01, 0.0, -6.015], [2.005, 7.088, -6.015], [4.01, 5.671, -6.015], [2.005, 1.418, -6.015], [2.005, 2.835, -4.01], [0.0, 9.924, -4.01], [2.005, 8.506, -4.01], [0.0, 4.253, -4.01], [6.015, 2.835, -4.01], [4.01, 9.924, -4.01], [6.015, 8.506, -4.01], [4.01, 4.253, -4.01], [4.01, 5.671, -2.005], [2.005, 1.418, -2.005], [4.01, 11.341, -2.005], [2.005, 7.088, -2.005], [8.019, 5.671, -2.005], [6.015, 1.418, -2.005], [8.019, 11.341, -2.005], [6.015, 7.088, -2.005], [6.015, 8.506, 0.0], [4.01, 4.253, 0.0], [6.015, 2.835, 0.0], [4.01, 9.924, 0.0], [2.005, 8.506, 0.0], [0.0, 4.253, 0.0], [2.005, 2.835, 0.0], [0.0, 9.924, 0.0], [0.0, 0.0, 2.005], [6.015, 7.088, 2.005], [0.0, 5.671, 2.005], [6.015, 1.418, 2.005], [4.01, 0.0, 2.005], [2.005, 7.088, 2.005], [4.01, 5.671, 2.005], [2.005, 1.418, 2.005], [2.005, 2.835, 4.01], [0.0, 9.924, 4.01], [2.005, 8.506, 4.01], [0.0, 4.253, 4.01], [6.015, 2.835, 4.01], [4.01, 9.924, 4.01], [6.015, 8.506, 4.01], [4.01, 4.253, 4.01], [4.01, 5.671, 6.015], [2.005, 1.418, 6.015], [4.01, 0.0, 6.015], [2.005, 7.088, 6.015], [0.0, 5.671, 6.015], [6.015, 1.418, 6.015], [0.0, 0.0, 6.015], [6.015, 7.088, 6.015], [4.008, 4.27, 8.02], [-0.002, 4.21, 8.012], [4.008, 9.893, 8.011], [8.018, 9.973, 8.041], [6.042, 8.521, 8.011], [1.974, 8.521, 8.011], [2.023, 2.832, 8.019], [5.993, 2.832, 8.019], [4.007, 5.799, 9.941], [-0.002, 5.57, 10.045], [-0.003, 11.458, 10.026], [4.007, 11.252, 10.05], [6.082, 7.068, 9.983], [1.932, 7.069, 9.983], [2.071, 1.412, 10.02], [5.942, 1.413, 10.022], [4.006, 4.532, 12.032], [8.016, 10.058, 12.029], [4.007, 9.722, 12.015], [2.192, 2.708, 12.076], [5.823, 2.71, 12.076], [-0.001, 4.103, 12.088], [6.127, 8.328, 12.066], [1.886, 8.328, 12.066], [4.011, 3.021, 14.067], [5.229, 5.067, 14.128], [-0.0, 5.208, 14.068], [2.793, 5.068, 14.127], [0.002, 8.753, 14.142], [4.01, 10.886, 14.071], [1.271, 10.743, 14.136], [6.751, 10.744, 14.136], [1.436, 7.021, 14.095], [6.584, 7.023, 14.096], [4.011, 7.001, 14.176], [2.511, 1.319, 14.169], [5.509, 1.318, 14.169], [2.752, 8.922, 14.245], [5.268, 8.923, 14.246], [0.002, 1.306, 14.278], [6.734, 3.215, 14.234], [1.286, 3.216, 14.235], [5.371, 10.785, 15.932], [2.65, 10.785, 15.933], [1.361, 5.131, 15.92], [6.66, 5.13, 15.921], [0.001, 6.986, 15.878], [4.011, 1.289, 15.952], [2.711, 3.215, 15.999], [5.311, 3.215, 16.0], [6.699, 8.906, 16.022], [1.322, 8.906, 16.022], [4.011, 5.122, 16.041], [0.001, 10.8, 16.078], [2.694, 7.008, 16.012], [5.327, 7.008, 16.013], [4.011, 8.904, 16.079], [6.684, 1.327, 16.085], [1.337, 1.327, 16.086], [0.001, 3.245, 16.081], [2.653, 5.127, 17.88], [2.706, 1.354, 17.901], [2.658, 8.885, 17.929], [0.001, 5.108, 17.841], [0.001, 1.338, 17.929], [0.001, 8.923, 17.922], [5.369, 5.127, 17.881], [5.316, 1.354, 17.901], [5.364, 8.885, 17.929], [1.348, 3.242, 17.91], [1.369, 10.782, 17.903], [1.31, 7.006, 17.836], [6.674, 3.242, 17.91], [6.653, 10.782, 17.902], [6.712, 7.006, 17.836], [4.011, 3.254, 17.896], [4.011, 10.779, 17.868], [4.011, 7.014, 17.882], [2.694, 3.234, 19.778], [2.667, 10.798, 19.803], [2.662, 7.023, 19.733], [0.001, 3.233, 19.786], [0.001, 10.808, 19.778], [0.001, 7.015, 19.741], [5.328, 3.235, 19.778], [5.355, 10.798, 19.802], [5.36, 7.023, 19.732], [1.346, 1.352, 19.773], [1.325, 8.91, 19.784], [1.34, 5.121, 19.756], [6.677, 1.352, 19.773], [6.697, 8.91, 19.784], [6.682, 5.12, 19.756], [4.011, 1.34, 19.776], [4.011, 8.912, 19.778], [4.011, 5.141, 19.753], [2.666, 1.336, 21.617], [2.644, 8.92, 21.664], [2.705, 5.141, 21.632], [0.002, 1.377, 21.628], [0.001, 8.894, 21.701], [0.002, 5.13, 21.602], [5.356, 1.336, 21.617], [5.378, 8.92, 21.664], [5.317, 5.141, 21.632], [1.306, 10.808, 21.703], [1.347, 7.022, 21.607], [1.37, 3.238, 21.658], [6.715, 10.808, 21.703], [6.675, 7.022, 21.607], [6.652, 3.238, 21.658], [4.011, 10.805, 21.657], [4.011, 7.037, 21.631], [4.011, 3.24, 21.694]]}}, {"contact_face": "(100)", "contact_strains_percent": [6.1, -0.0], "area_angstrom2": 45.5, "formula": "As26Be28Cu32Ga24", "electron_barrier_eV": 0.65, "hole_barrier_eV": 0.57, "interface_energy_J_per_m2": 1.42, "rough_electron_barriers_at_the_semiconductors_upper_and_lower_faces_from_the_field_in_its_middle_eV": [0.81, 0.49], "k_mesh": [6, 4, 1], "largest_force_eV_per_angstrom": 0.044, "relaxation_settled": true, "thickest_mixed_layer_angstrom": 0.0, "contact_atoms": 60, "contact_atoms_over_3.6_angstrom_from_the_semiconductors": 39, "structure_from_the_learned_potential": {"lattice_angstrom": [[0.0, 5.671, 0.0], [-8.019, 0.0, 0.0], [3.875, 1.472, 38.299]], "species": ["Be", "Be", "Be", "Be", "Be", "Be", "Cu", "Cu", "Cu", "Cu", "Cu", "Cu", "Be", "Be", "Be", "Cu", "As", "As", "As", "As", "Ga", "Ga", "Ga", "Ga", "As", "As", "Ga", "As", "Ga", "As", "Ga", "As", "Ga", "As", "Ga", "As", "Ga", "As", "Ga", "As", "Ga", "As", "Ga", "As", "Ga", "As", "Ga", "As", "Ga", "As", "Ga", "As", "Ga", "As", "As", "As", "Ga", "Ga", "Ga", "Ga", "As", "As", "As", "As", "Ga", "Ga", "Cu", "Be", "Cu", "Cu", "Cu", "Cu", "Cu", "Cu", "Be", "Be", "Be", "Be", "Be", "Be", "Cu", "Cu", "Cu", "Cu", "Cu", "Cu", "Be", "Be", "Be", "Be", "Be", "Be", "Cu", "Cu", "Cu", "Cu", "Cu", "Cu", "Be", "Be", "Be", "Be", "Be", "Be", "Cu", "Cu", "Cu", "Cu", "Cu", "Cu"], "cartesian_positions_angstrom": [[-7.692, 4.619, -15.028], [-4.908, 4.609, -15.013], [-2.316, 4.621, -14.995], [-2.313, 1.7, -14.979], [-7.555, 1.73, -14.918], [-5.068, 1.744, -14.901], [-1.021, 3.056, -13.747], [-6.296, 3.316, -13.663], [-0.972, 0.412, -13.67], [-3.601, 3.014, -13.654], [-3.654, 0.458, -13.597], [-6.29, 5.903, -13.555], [-2.291, 4.57, -12.616], [-2.241, 1.827, -12.28], [-5.101, 1.895, -12.271], [-7.549, 1.872, -12.136], [-0.001, 4.486, -12.075], [-4.538, 4.494, -12.02], [-5.991, 1.516, -10.132], [-2.019, 1.406, -10.098], [-7.999, 5.701, -9.92], [-4.039, 5.663, -9.878], [-2.002, 2.809, -8.053], [-6.013, 2.837, -8.034], [-8.015, 4.228, -8.0], [-4.007, 4.206, -7.965], [-4.01, 0.0, -6.015], [-6.015, 1.418, -6.015], [0.0, 0.0, -6.015], [-2.005, 1.418, -6.015], [-2.005, 2.835, -4.01], [-4.01, 4.253, -4.01], [-6.015, 2.835, -4.01], [0.0, 4.253, -4.01], [0.0, 0.0, -2.005], [-2.005, 1.418, -2.005], [-4.01, 0.0, -2.005], [-6.015, 1.418, -2.005], [-6.015, 2.835, 0.0], [0.0, 4.253, 0.0], [-2.005, 2.835, 0.0], [-4.01, 4.253, 0.0], [-4.01, 0.0, 2.005], [-6.015, 1.418, 2.005], [0.0, 0.0, 2.005], [-2.005, 1.418, 2.005], [-2.005, 2.835, 4.01], [-4.01, 4.253, 4.01], [-6.015, 2.835, 4.01], [0.0, 4.253, 4.01], [0.0, 0.0, 6.015], [-2.005, 1.418, 6.015], [-4.01, 0.0, 6.015], [-6.015, 1.418, 6.015], [-8.015, 4.254, 8.016], [-4.026, 4.246, 8.02], [-2.006, 2.854, 8.009], [-6.024, 2.826, 8.037], [-4.04, 5.696, 9.993], [-7.993, 5.687, 10.003], [-2.017, 1.396, 10.002], [-6.017, 1.46, 10.096], [-0.021, 4.19, 11.982], [-4.003, 4.272, 12.042], [-2.007, 2.698, 12.089], [-6.046, 2.663, 12.3], [-1.217, 0.416, 12.948], [-3.67, 0.47, 13.252], [-5.099, 4.639, 14.314], [-7.695, 1.867, 14.331], [-7.748, 4.671, 14.346], [-2.475, 4.483, 14.353], [-5.165, 1.79, 14.362], [-2.424, 1.901, 14.372], [-1.118, 0.403, 15.548], [-3.774, 0.452, 15.598], [-6.422, 0.369, 15.644], [-6.436, 3.255, 15.682], [-1.065, 3.219, 15.689], [-3.8, 3.163, 15.701], [-7.797, 4.682, 16.885], [-2.446, 4.667, 16.9], [-5.071, 4.654, 16.909], [-7.772, 1.783, 16.916], [-2.404, 1.784, 16.924], [-5.139, 1.8, 16.944], [-6.444, 0.366, 18.216], [-3.771, 0.402, 18.204], [-1.091, 0.379, 18.215], [-6.456, 3.256, 18.19], [-3.758, 3.216, 18.198], [-1.092, 3.241, 18.187], [-5.097, 4.642, 19.501], [-2.437, 4.65, 19.493], [-7.782, 4.642, 19.494], [-5.118, 1.815, 19.49], [-2.42, 1.807, 19.48], [-7.778, 1.815, 19.492], [-6.449, 0.388, 20.796], [-3.772, 0.401, 20.764], [-1.087, 0.385, 20.771], [-6.448, 3.23, 20.765], [-3.741, 3.22, 20.762], [-1.12, 3.236, 20.768], [-5.092, 4.621, 22.052], [-2.437, 4.667, 22.084], [-7.79, 4.618, 22.071], [-5.091, 1.835, 22.046], [-2.425, 1.796, 22.075], [-7.804, 1.835, 22.057]]}, "structure_relaxed_in_r2scan": {"lattice_angstrom": [[0.0, 5.671, 0.0], [-8.019, 0.0, 0.0], [3.876, 1.462, 38.222]], "species": ["Be", "Be", "Be", "Be", "Be", "Be", "Cu", "Cu", "Cu", "Cu", "Cu", "Cu", "Be", "Be", "Be", "Cu", "As", "As", "As", "As", "Ga", "Ga", "Ga", "Ga", "As", "As", "Ga", "As", "Ga", "As", "Ga", "As", "Ga", "As", "Ga", "As", "Ga", "As", "Ga", "As", "Ga", "As", "Ga", "As", "Ga", "As", "Ga", "As", "Ga", "As", "Ga", "As", "Ga", "As", "As", "As", "Ga", "Ga", "Ga", "Ga", "As", "As", "As", "As", "Ga", "Ga", "Cu", "Be", "Cu", "Cu", "Cu", "Cu", "Cu", "Cu", "Be", "Be", "Be", "Be", "Be", "Be", "Cu", "Cu", "Cu", "Cu", "Cu", "Cu", "Be", "Be", "Be", "Be", "Be", "Be", "Cu", "Cu", "Cu", "Cu", "Cu", "Cu", "Be", "Be", "Be", "Be", "Be", "Be", "Cu", "Cu", "Cu", "Cu", "Cu", "Cu"], "cartesian_positions_angstrom": [[-7.716, 4.637, -14.995], [-4.883, 4.611, -14.978], [-2.314, 4.632, -14.968], [-2.311, 1.696, -14.944], [-7.537, 1.716, -14.896], [-5.065, 1.752, -14.887], [-1.003, 3.048, -13.736], [-6.31, 3.338, -13.666], [-0.969, 0.436, -13.647], [-3.596, 3.023, -13.652], [-3.657, 0.47, -13.572], [-6.288, 5.901, -13.541], [-2.289, 4.575, -12.656], [-2.24, 1.824, -12.287], [-5.094, 1.905, -12.32], [-7.535, 1.88, -12.14], [-0.022, 4.486, -12.074], [-4.573, 4.474, -12.038], [-5.994, 1.515, -10.131], [-2.023, 1.4, -10.085], [-7.992, 5.712, -9.916], [-4.047, 5.677, -9.881], [-2.004, 2.805, -8.06], [-6.019, 2.83, -8.04], [-8.019, 4.229, -7.993], [-4.012, 4.204, -7.969], [-4.01, 0.0, -6.015], [-6.015, 1.418, -6.015], [0.0, 0.0, -6.015], [-2.005, 1.418, -6.015], [-2.005, 2.835, -4.01], [-4.01, 4.253, -4.01], [-6.015, 2.835, -4.01], [0.0, 4.253, -4.01], [0.0, 0.0, -2.005], [-2.005, 1.418, -2.005], [-4.01, 0.0, -2.005], [-6.015, 1.418, -2.005], [-6.015, 2.835, 0.0], [0.0, 4.253, 0.0], [-2.005, 2.835, 0.0], [-4.01, 4.253, 0.0], [-4.01, 0.0, 2.005], [-6.015, 1.418, 2.005], [0.0, 0.0, 2.005], [-2.005, 1.418, 2.005], [-2.005, 2.835, 4.01], [-4.01, 4.253, 4.01], [-6.015, 2.835, 4.01], [0.0, 4.253, 4.01], [0.0, 0.0, 6.015], [-2.005, 1.418, 6.015], [-4.01, 0.0, 6.015], [-6.015, 1.418, 6.015], [-8.014, 4.26, 8.008], [-4.031, 4.253, 8.018], [-2.009, 2.862, 8.014], [-6.025, 2.827, 8.05], [-4.046, 5.711, 10.002], [-7.999, 5.702, 9.998], [-2.023, 1.413, 9.991], [-6.026, 1.482, 10.12], [-0.067, 4.204, 11.952], [-3.992, 4.291, 12.06], [-2.019, 2.702, 12.115], [-6.065, 2.735, 12.354], [-1.22, 0.412, 12.993], [-3.664, 0.452, 13.327], [-5.084, 4.622, 14.347], [-7.67, 1.834, 14.348], [-7.74, 4.657, 14.337], [-2.489, 4.448, 14.363], [-5.166, 1.78, 14.393], [-2.418, 1.917, 14.388], [-1.127, 0.392, 15.579], [-3.757, 0.476, 15.624], [-6.417, 0.33, 15.69], [-6.409, 3.277, 15.714], [-1.081, 3.206, 15.705], [-3.797, 3.122, 15.734], [-7.814, 4.657, 16.865], [-2.455, 4.665, 16.886], [-5.033, 4.663, 16.908], [-7.761, 1.778, 16.897], [-2.389, 1.774, 16.933], [-5.157, 1.784, 16.95], [-6.452, 0.32, 18.19], [-3.774, 0.417, 18.211], [-1.07, 0.353, 18.196], [-6.448, 3.288, 18.174], [-3.763, 3.189, 18.194], [-1.089, 3.25, 18.178], [-5.077, 4.635, 19.486], [-2.445, 4.654, 19.471], [-7.788, 4.626, 19.481], [-5.136, 1.815, 19.468], [-2.398, 1.791, 19.458], [-7.774, 1.815, 19.458], [-6.449, 0.37, 20.755], [-3.764, 0.417, 20.733], [-1.086, 0.37, 20.742], [-6.446, 3.238, 20.735], [-3.716, 3.198, 20.729], [-1.14, 3.234, 20.748], [-5.089, 4.602, 22.026], [-2.443, 4.676, 22.064], [-7.778, 4.598, 22.053], [-5.101, 1.84, 22.003], [-2.411, 1.767, 22.054], [-7.796, 1.837, 22.018]]}}, {"contact_face": "(210)", "contact_strains_percent": [-0.0, -5.1], "area_angstrom2": 45.5, "formula": "As26Be28Cu29Ga24", "electron_barrier_eV": 0.72, "hole_barrier_eV": 0.5, "interface_energy_J_per_m2": 1.31, "rough_electron_barriers_at_the_semiconductors_upper_and_lower_faces_from_the_field_in_its_middle_eV": [0.78, 0.67], "k_mesh": [6, 4, 1], "largest_force_eV_per_angstrom": 0.063, "relaxation_settled": true, "thickest_mixed_layer_angstrom": 0.0, "contact_atoms": 57, "contact_atoms_over_3.6_angstrom_from_the_semiconductors": 37, "structure_from_the_learned_potential": {"lattice_angstrom": [[0.0, 5.671, 0.0], [-8.019, 0.0, 0.0], [0.23, 0.614, 37.121]], "species": ["Cu", "Cu", "Cu", "Be", "Be", "Be", "Cu", "Cu", "Cu", "Be", "Be", "Be", "Cu", "Cu", "Cu", "Be", "Be", "As", "As", "As", "As", "Ga", "Ga", "Ga", "Ga", "As", "As", "Ga", "As", "Ga", "As", "Ga", "As", "Ga", "As", "Ga", "As", "Ga", "As", "Ga", "As", "Ga", "As", "Ga", "As", "Ga", "As", "Ga", "As", "Ga", "As", "Ga", "As", "Ga", "As", "As", "As", "Ga", "Ga", "Ga", "Ga", "As", "As", "As", "As", "Ga", "Ga", "Cu", "Cu", "Be", "Be", "Cu", "Cu", "Cu", "Be", "Be", "Be", "Cu", "Cu", "Cu", "Be", "Be", "Be", "Cu", "Cu", "Cu", "Be", "Be", "Be", "Cu", "Cu", "Cu", "Be", "Be", "Be", "Cu", "Cu", "Cu", "Be", "Be", "Be", "Cu", "Cu", "Cu", "Be", "Be", "Be"], "cartesian_positions_angstrom": [[-1.999, 4.803, -15.51], [-7.327, 4.793, -15.397], [-4.691, 4.794, -15.396], [-0.677, 0.86, -14.787], [-3.322, 0.86, -14.785], [-6.01, 0.879, -14.71], [-1.998, 2.628, -14.312], [-7.357, 2.606, -14.066], [-4.663, 2.604, -14.065], [-0.832, 4.458, -13.643], [-3.17, 4.457, -13.644], [-6.009, 4.377, -13.453], [-7.38, 0.422, -12.944], [-4.635, 0.423, -12.944], [-1.997, 0.728, -12.857], [-6.013, 2.533, -11.99], [-2.005, 3.002, -12.022], [-4.173, 3.991, -11.717], [-7.849, 3.993, -11.716], [-2.001, 1.44, -10.256], [-6.01, 1.446, -10.059], [-4.03, 5.724, -9.914], [-7.992, 5.725, -9.913], [-2.002, 2.796, -8.081], [-6.011, 2.848, -8.023], [-3.988, 4.238, -7.988], [-0.015, 4.238, -7.988], [-4.01, 0.0, -6.015], [-6.015, 1.418, -6.015], [0.0, 0.0, -6.015], [-2.005, 1.418, -6.015], [-2.005, 2.835, -4.01], [-4.01, 4.253, -4.01], [-6.015, 2.835, -4.01], [0.0, 4.253, -4.01], [0.0, 0.0, -2.005], [-2.005, 1.418, -2.005], [-4.01, 0.0, -2.005], [-6.015, 1.418, -2.005], [-6.015, 2.835, 0.0], [0.0, 4.253, 0.0], [-2.005, 2.835, 0.0], [-4.01, 4.253, 0.0], [-4.01, 0.0, 2.005], [-6.015, 1.418, 2.005], [0.0, 0.0, 2.005], [-2.005, 1.418, 2.005], [-2.005, 2.835, 4.01], [-4.01, 4.253, 4.01], [-6.015, 2.835, 4.01], [0.0, 4.253, 4.01], [0.0, 0.0, 6.015], [-2.005, 1.418, 6.015], [-4.01, 0.0, 6.015], [-6.015, 1.418, 6.015], [-4.033, 4.208, 7.958], [-8.012, 4.266, 8.028], [-2.002, 2.852, 8.035], [-6.033, 2.817, 8.044], [-4.01, 5.628, 9.902], [-7.951, 5.7, 10.022], [-2.016, 1.353, 10.013], [-5.96, 1.461, 10.104], [-3.925, 4.321, 11.992], [-7.758, 4.368, 12.044], [-2.741, 2.014, 12.248], [-5.922, 2.648, 12.364], [-1.749, 3.957, 13.271], [-5.83, 5.268, 13.461], [-3.246, 5.582, 13.75], [-0.273, 5.55, 13.843], [-4.519, 1.656, 14.316], [-1.743, 1.654, 14.368], [-7.046, 1.657, 14.396], [-5.787, 3.402, 15.022], [-0.412, 3.374, 15.042], [-3.117, 3.396, 15.04], [-1.778, 5.119, 15.543], [-4.485, 5.138, 15.641], [-7.072, 5.124, 15.693], [-0.423, 1.191, 16.161], [-3.13, 1.187, 16.168], [-5.766, 1.205, 16.255], [-4.438, 2.916, 16.814], [-7.114, 2.911, 16.844], [-1.776, 2.899, 16.851], [-3.102, 4.64, 17.427], [-5.764, 4.628, 17.496], [-0.455, 4.637, 17.435], [-4.43, 0.698, 18.036], [-7.126, 0.694, 18.034], [-1.772, 0.701, 18.03], [-3.121, 2.428, 18.672], [-5.771, 2.423, 18.651], [-0.427, 2.424, 18.675], [-4.443, 4.155, 19.294], [-7.112, 4.151, 19.284], [-1.773, 4.161, 19.283], [-3.122, 5.905, 19.859], [-5.78, 5.876, 19.859], [-0.418, 5.903, 19.858], [-4.471, 1.934, 20.499], [-7.086, 1.934, 20.496], [-1.771, 1.972, 20.503], [-3.168, 3.672, 21.119], [-5.78, 3.664, 21.172], [-0.371, 3.672, 21.113]]}, "structure_relaxed_in_r2scan": {"lattice_angstrom": [[0.0, 5.671, 0.0], [-8.019, 0.0, 0.0], [0.237, 0.48, 37.085]], "species": ["Cu", "Cu", "Cu", "Be", "Be", "Be", "Cu", "Cu", "Cu", "Be", "Be", "Be", "Cu", "Cu", "Cu", "Be", "Be", "As", "As", "As", "As", "Ga", "Ga", "Ga", "Ga", "As", "As", "Ga", "As", "Ga", "As", "Ga", "As", "Ga", "As", "Ga", "As", "Ga", "As", "Ga", "As", "Ga", "As", "Ga", "As", "Ga", "As", "Ga", "As", "Ga", "As", "Ga", "As", "Ga", "As", "As", "As", "Ga", "Ga", "Ga", "Ga", "As", "As", "As", "As", "Ga", "Ga", "Cu", "Cu", "Be", "Be", "Cu", "Cu", "Cu", "Be", "Be", "Be", "Cu", "Cu", "Cu", "Be", "Be", "Be", "Cu", "Cu", "Cu", "Be", "Be", "Be", "Cu", "Cu", "Cu", "Be", "Be", "Be", "Cu", "Cu", "Cu", "Be", "Be", "Be", "Cu", "Cu", "Cu", "Be", "Be", "Be"], "cartesian_positions_angstrom": [[-2.003, 4.831, -15.497], [-7.33, 4.826, -15.375], [-4.699, 4.826, -15.371], [-0.687, 0.879, -14.81], [-3.323, 0.877, -14.811], [-6.006, 0.907, -14.75], [-1.998, 2.644, -14.295], [-7.373, 2.599, -14.04], [-4.653, 2.598, -14.038], [-0.825, 4.468, -13.664], [-3.185, 4.464, -13.664], [-6.008, 4.355, -13.479], [-7.358, 0.409, -12.956], [-4.664, 0.404, -12.946], [-2.001, 0.706, -12.908], [-6.005, 2.483, -11.998], [-2.001, 2.994, -12.041], [-4.179, 3.967, -11.708], [-7.84, 3.971, -11.721], [-2.001, 1.436, -10.257], [-6.01, 1.438, -10.038], [-4.028, 5.711, -9.93], [-7.993, 5.715, -9.933], [-2.004, 2.782, -8.089], [-6.013, 2.854, -8.024], [-3.985, 4.236, -7.987], [-0.021, 4.237, -7.992], [-4.01, 0.0, -6.015], [-6.015, 1.418, -6.015], [0.0, 0.0, -6.015], [-2.005, 1.418, -6.015], [-2.005, 2.835, -4.01], [-4.01, 4.253, -4.01], [-6.015, 2.835, -4.01], [0.0, 4.253, -4.01], [0.0, 0.0, -2.005], [-2.005, 1.418, -2.005], [-4.01, 0.0, -2.005], [-6.015, 1.418, -2.005], [-6.015, 2.835, 0.0], [0.0, 4.253, 0.0], [-2.005, 2.835, 0.0], [-4.01, 4.253, 0.0], [-4.01, 0.0, 2.005], [-6.015, 1.418, 2.005], [0.0, 0.0, 2.005], [-2.005, 1.418, 2.005], [-2.005, 2.835, 4.01], [-4.01, 4.253, 4.01], [-6.015, 2.835, 4.01], [0.0, 4.253, 4.01], [0.0, 0.0, 6.015], [-2.005, 1.418, 6.015], [-4.01, 0.0, 6.015], [-6.015, 1.418, 6.015], [-4.029, 4.205, 7.953], [-8.02, 4.275, 8.031], [-2.0, 2.843, 8.046], [-6.04, 2.832, 8.028], [-4.02, 5.64, 9.891], [-7.951, 5.703, 10.038], [-2.031, 1.368, 10.037], [-5.969, 1.47, 10.057], [-3.931, 4.378, 11.997], [-7.703, 4.37, 12.056], [-2.822, 2.033, 12.282], [-5.907, 2.6, 12.328], [-1.735, 3.987, 13.26], [-5.833, 5.328, 13.454], [-3.239, 5.606, 13.764], [-0.27, 5.576, 13.854], [-4.515, 1.71, 14.301], [-1.736, 1.698, 14.37], [-7.049, 1.704, 14.407], [-5.795, 3.448, 15.101], [-0.437, 3.411, 15.098], [-3.078, 3.438, 15.08], [-1.778, 5.17, 15.514], [-4.482, 5.18, 15.624], [-7.072, 5.167, 15.692], [-0.428, 1.216, 16.182], [-3.113, 1.203, 16.197], [-5.766, 1.231, 16.286], [-4.421, 2.918, 16.799], [-7.117, 2.913, 16.847], [-1.781, 2.893, 16.858], [-3.092, 4.634, 17.4], [-5.749, 4.605, 17.474], [-0.47, 4.625, 17.397], [-4.427, 0.678, 18.038], [-7.119, 0.663, 18.042], [-1.767, 0.668, 18.049], [-3.118, 2.405, 18.66], [-5.76, 2.408, 18.639], [-0.434, 2.4, 18.659], [-4.44, 4.144, 19.295], [-7.109, 4.133, 19.269], [-1.768, 4.142, 19.287], [-3.122, 5.886, 19.865], [-5.773, 5.841, 19.869], [-0.413, 5.887, 19.862], [-4.469, 1.891, 20.48], [-7.08, 1.89, 20.474], [-1.767, 1.933, 20.495], [-3.173, 3.592, 21.115], [-5.776, 3.59, 21.136], [-0.356, 3.594, 21.104]]}}], "notes_on_the_results": {"notes": ["in cells 3 and 4 the two interfaces together are rich in the semiconductor's anions, as the search could choose among a face's endings and add atoms; a real contact with fewer to draw on could have another barrier", "the search could add or remove atoms at the chemical potentials given, as if from a reservoir, and the interface energy includes what that gained; had the two crystals been their only source, with pure elements left over, the same cells would give 1.48 J/m², or less if those elements reacted in turn", "the calculated gap is 0.2 to 0.4 eV narrower than the measured one"]}, "run_times": ["structure search with the learned potential PET-MAD, 8 runs (107 to 236 atoms): 538 to 1,329 s each on 16 vCPUs (AMD EPYC).", "r²SCAN relaxation in our DFT code, 2 runs (230 atoms): 149 to 185 s each on 60 vCPUs (AMD EPYC, Intel Xeon).", "r²SCAN single point in our DFT code (230 atoms): 408 s on 60 vCPUs (AMD EPYC).", "r²SCAN single point in our DFT code (230 atoms): 247 s on 60 vCPUs (AMD EPYC).", "r²SCAN relaxation in our DFT code, 2 runs (107 to 110 atoms): 69 to 155 s each on 16 vCPUs (AMD EPYC, Intel Xeon).", "r²SCAN single point in our DFT code, 2 runs (107 to 110 atoms): 142 to 428 s each on 16 vCPUs (AMD EPYC)."]}